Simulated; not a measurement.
{"formula": "Ag14InSb", "space_group": "Amm2", "property": "electric field gradients and quadrupole couplings", "method": {"name": "r²SCAN", "program": "dft", "known_error": "In our tests on 74 crystals, 83 quadrupole couplings of various elements lay typically 10% from the measured ones, and within 25% four times in five, though small ones can be far off."}, "notes": ["The gradients are for atoms at rest. Vzz is the tensor's principal value of largest size. A coupling is the size of eQVzz/h, for the isotope's tabulated quadrupole moment Q (Stone, IAEA, INDC(NDS)-0833, 2021). A site's number counts its element's sites in the structure's order.", "Spin–orbit coupling is left out, which can move the gradients at and beside In and Sb. In our tests it moved some heavy elements' by next to nothing, and Bi's in Bi₂Se₃ by over half."], "caution": "Some of these results are doubtful; see the notes after them.", "values": {"sites": {"Ag1": {"Vzz_1e21_V_per_m2": -1.66, "asymmetry": 0.17}, "Ag2": {"Vzz_1e21_V_per_m2": -1.56, "asymmetry": 0.29}, "Ag3": {"Vzz_1e21_V_per_m2": -0.72, "asymmetry": 0.56}, "Ag4": {"Vzz_1e21_V_per_m2": -0.7, "asymmetry": 0.67}, "Ag5": {"Vzz_1e21_V_per_m2": 0.89, "asymmetry": 0.64}, "Ag6": {"Vzz_1e21_V_per_m2": 1.21, "asymmetry": 0.32}, "Ag7": {"Vzz_1e21_V_per_m2": 0.9, "asymmetry": 0.98}, "In": {"Vzz_1e21_V_per_m2": 4.29, "asymmetry": 0.75, "isotope": "115In", "quadrupole_coupling_size_MHz": 80.1, "highest_NQR_line_MHz": 12.7}, "Sb": {"Vzz_1e21_V_per_m2": -2.71, "asymmetry": 0.78, "Vzz_axis": "along a", "isotope": "121Sb", "quadrupole_coupling_size_MHz": 35.6, "highest_NQR_line_MHz": 9.77}}}, "structure": {"cell": {"a": 9.574, "b": 6.015, "c": 10.105}, "sites": [["Ag", "2a", 0, 0, 0], ["Ag", "2a", 0, 0, 0.4993], ["Ag", "4c", 0.2439, 0, 0.1684], ["Ag", "4c", 0.2457, 0, 0.6691], ["Ag", "4d", 0, 0.2495, 0.7483], ["Ag", "4e", 0.5, 0.2489, 0.0862], ["Ag", "8f", 0.2413, 0.247, 0.9215], ["In", "2b", 0.5, 0, 0.8356], ["Sb", "2b", 0.5, 0, 0.3381]], "relaxed_in": "r²SCAN", "starting_structure": "a calculated one from the Alexandria database"}, "ground_state": {"method": "r²SCAN", "program": "dft", "energy_above_hull_meV_per_atom": 57, "magnetic_order": "none"}, "notes_on_the_results": {"notes": ["At Sb, a coarser mesh of k-points changes the gradient by 13%.", "By Löwdin's projections, Sb's p orbital along the axis of Vzz holds 1.32 electrons, and the two across it 1.20 each on average. These counts move charge from anions to cations, so they compare only between sites with like neighbours, and to about 0.03 electron. In our tests an imbalance of under 0.2 electron followed the gradient poorly.", "At Ag1, Ag2, Ag3, Ag4, Ag5, Ag6, Ag7 and In, a coarser mesh of k-points may change the gradient by up to a quarter, or by 0.04 × 10²¹ V/m² where it is small.", "Where the asymmetry is near 1, Vzz's sign and axis say little."]}, "run_times": {"this_property": ["r²SCAN single point with electric field gradients, 2 runs (16 atoms): 53 s (288 k-points) and 57 s (640 k-points) on 16 vCPUs (Intel Xeon).", "r²SCAN single point (16 atoms, 864 k-points): 4.8 min on 16 vCPUs (Intel Xeon).", "Together these used 1.8 vCPU-hours."]}}